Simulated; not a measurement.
{"formula": "La2O3", "space_group": "P-3m1", "property": "elastic stiffness", "method": {"name": "r²SCAN, from the stresses under strains of about 1% with the atoms relaxed, at 0 K", "program": "dft", "known_error": "In our tests of r²SCAN on semiconductors and insulators without moments, the bulk modulus was typically 6% from the measured one (167 crystals), and the shear modulus 4%, mostly too high (57)."}, "notes": ["The constants are the independent ones, in Voigt's notation, with x along a and y in the plane of a and b.", "The first three moduli are a polycrystal's, as Hill's means of Reuss's and Voigt's bounds, and they give the sound speeds and the Debye temperature. The hydrostatic bulk modulus is a single crystal's, in the limit of zero pressure. The minimum conductivity is Cahill's estimate of what vibrations alone would carry in the same solid fully disordered, at high temperature, and isn't the crystal's.", "An elastically stable crystal can still have unstable vibrations.", "The remaining notes are on the crystal's structure and ground state.", "The gap in r²SCAN is typically 20 to 30% too narrow, by our tests."], "caution": "Some of these results are doubtful; see the notes after them.", "structure": {"cell": {"a": 3.935, "c": 6.126}, "sites": [["La", "2d", "1/3", "2/3", 0.2461], ["O", "1a", 0, 0, 0], ["O", "2d", "1/3", "2/3", 0.6461]], "relaxed_in": "r²SCAN", "starting_structure": "a calculated one from the Alexandria database"}, "values": {"bulk_modulus_GPa": 122, "shear_modulus_GPa": 42.7, "young_modulus_GPa": 115, "poisson_ratio": 0.34, "elastically_stable": true, "elastic_constants_GPa": {"C11": 212, "C12": 127, "C13": 85.2, "C33": 134, "C44": 63.8, "C14": 31.2}, "density_g_per_cm3": 6.58, "hydrostatic_bulk_modulus_GPa": 116, "bulk_modulus_bounds_GPa": [116, 128], "shear_modulus_bounds_GPa": [34.0, 51.4], "universal_anisotropy_index": 2.7, "bulk_over_shear_modulus": 2.86, "young_moduli_along_x_y_z_GPa": [88.6, 88.6, 90.9], "linear_compressibilities_along_x_y_z_per_TPa": [1.57, 1.57, 5.48], "longitudinal_sound_speed_km_per_s": 5.21, "transverse_sound_speed_km_per_s": 2.55, "mean_sound_speed_km_per_s": 2.86, "debye_temperature_K": 335, "minimum_lattice_thermal_conductivity_W_per_m_K": 0.89}, "measured": ["The measured bulk modulus is 113 GPa (quoted by Ibáñez et al., arXiv:2005.12956, 2020).", "Another published value of the bulk modulus is 102 ± 5 GPa, fitted with a pressure derivative of 9.8, by high-pressure x-ray diffraction, on a powder (Irshad et al., Journal of Alloys and Compounds, 2020).", "Crystals usually soften as they warm, so a modulus that is measured at room temperature tends to lie below the true one at 0 K.", "A bulk modulus that is fitted to volumes under pressure depends on how fast the fit lets it rise with pressure, and can be off by several per cent. At room temperature it also tends to lie below its value at 0 K.", "Measured: Debye temperature 433 K.", "Measured: bulk modulus 113 GPa (powder, high-pressure equation of state).", "Measured: density 6.51 g/cm³ (theoretical full density).", "Measured: density 6.565 g/cm³ (hexagonal).", "Measured: density 6.51 g/cm³ (approximate)."], "ground_state": {"method": "r²SCAN", "program": "dft", "energy_above_hull_meV_per_atom": 0, "magnetic_order": "none"}, "notes_on_the_results": {"notes": ["The crystal is so anisotropic that its polycrystal's shear modulus, and what follows from that, is only a rough guide.", "The remaining notes are on the crystal's structure and ground state.", "The crystal's relaxation moved far from the starting structure.", "The crystal's relaxation began in space group C2/m with 15 atoms in the primitive cell, and ended within 0.03 Å of the higher symmetry of space group P-3m1."]}, "run_times": {"this_property": ["r²SCAN relaxation in a fixed cell for the elastic constants, 4 runs (5 atoms, 288 k-points): from 13 s (3 steps) to 16 s (4 steps) on 4 vCPUs (AMD EPYC), summing to 57 s."]}}